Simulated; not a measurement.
{"formula": "CaLaMg2Co", "space_group": "P4/mmm", "property": "altermagnetism and spin splitting", "method": {"name": "r²SCAN", "program": "dft", "known_error": "Its classing of a given order agreed with a second analysis for all 137 antiferromagnets in our tests, so it is as sure as the calculated order and structure."}, "notes": ["The remaining notes are on the crystal's structure and ground state.", "r²SCAN puts the magnetic metals Cr, Fe and Co too low in energy beside many of their compounds, so one that has been made can seem unstable, most of all where that element is among its competing phases.", "r²SCAN can give a metal moments that are too large, or that the real one lacks, and can choose the wrong order."], "values": {"is_altermagnet": false, "largest_spin_moment_within_a_sphere_μB": 0.81}, "structure": {"cell": {"a": 5.244, "c": 4.963}, "sites": [["Ca", "1a", 0, 0, 0], ["La", "1c", 0.5, 0.5, 0], ["Mg", "2e", 0, 0.5, 0.5], ["Co", "1d", 0.5, 0.5, 0.5]], "relaxed_in": "r²SCAN", "starting_structure": "a calculated one from the Alexandria database"}, "ground_state": {"method": "r²SCAN", "program": "dft", "energy_above_hull_meV_per_atom": 122, "magnetic_order": "antiferromagnetic"}, "notes_on_the_results": {"notes": ["In the calculated order, spins are opposed in all of the Co–Co pairs at 4.96 Å and in all at 5.24 Å. The real crystal's pattern can be another.", "It isn't an altermagnet, since a translation takes one spin's atoms to the other's, which makes the two spins' bands the same at every k-point. None of the orders that were searched is one."]}}